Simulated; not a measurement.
{"series": "Core levels after adsorption of Hf(NEtMe)4 on metals with adsorbed O", "what_changes": "the metal, with its usual cover of O", "about": "These values are gathered from the members' own records, and the series may have further members that aren't given here. A pair of members is compared in the methods that have both. The methods disagree on it if two put it in opposite orders, each by more than any stated margin, and it's otherwise too close to tell if one is within that margin. Signs are counted likewise. A percentage is null where the mean size is within the margin. Agreement between methods doesn't show that they're right.", "quantities": [{"quantity": "Hf 4f7/2 binding energy from the Fermi level, in eV", "methods_and_checks": ["Plane-wave PAW DFT in VASP 6.6.1, as the difference of total energies with and without a core hole, corrected on a surface for the hole's periodic images. Each functional takes the same structure, which r²SCAN+rVV10 in our DFT code relaxed, mostly from a learned potential's proposal. Each element's binding energies are tied to one measured line, so the functionals' agreement on their size shows little, and it's their changes between members that test them. The runs have a frozen core, and on our test molecules r²SCAN's 2p shifts of Al, Si, P and S were on average 6 to 7% larger than all-electron PySCF's, by up to 0.6 eV, and some metals' were off by as large a share or more. A small shift whose initial- and final-state parts nearly cancel can be off by a larger one. A member with unlike atoms of an element gives the sort that its note names. Unless the quantity names an element, that atom can be of another element from one member to the next, as the one that binds comes first. Outside metals each face has its own zero, its vacuum level, so a change of binding energy between faces includes that of their potentials, and spectra wouldn't show it as it stands. Members can differ in their site and coverage, and their own records have the known errors."], "members": [{"member": "Mo(110), with half a layer of O in threefold hollows (2×1)", "note": "4f7/2 of Hf in Hf(NEtMe)4, bonded to 4 N, and to 2 O of the surface; its sort is unchecked against measurements", "r²SCAN": 15.66, "RPBE": 15.52, "PBEsol": 15.35}, {"member": "Ru(0001), with a quarter layer of O in hcp hollows (2×2)", "note": "4f7/2 of Hf in Hf(NEtMe)4, bonded to 4 N, and to O of the surface; its own record has a doubt; its sort is unchecked against measurements", "r²SCAN": 15.67, "RPBE": 15.53, "PBEsol": 15.35}], "agreement": {"margin": 0.1, "all methods": {"on_each_member's_sign": {"agree": 2, "disagree": 0}, "on_each_pair's_order": {"agree": 0, "disagree": 0, "too_close_to_tell": 1}}, "RPBE against r²SCAN": {"on_each_member's_sign": {"agree": 2, "disagree": 0}, "on_each_pair's_order": {"agree": 0, "disagree": 0, "too_close_to_tell": 1}, "mean_difference": -0.14, "mean_absolute_difference_as_percent_of_the_mean_size": 0.9, "mean_absolute_difference_in_changes_between_members_as_percent_of_their_mean_size": null}, "PBEsol against r²SCAN": {"on_each_member's_sign": {"agree": 2, "disagree": 0}, "on_each_pair's_order": {"agree": 0, "disagree": 0, "too_close_to_tell": 1}, "mean_difference": -0.315, "mean_absolute_difference_as_percent_of_the_mean_size": 2.0, "mean_absolute_difference_in_changes_between_members_as_percent_of_their_mean_size": null}}}, {"quantity": "shift from free Hf(NEtMe)4's Hf bonded to 4 N, in eV", "methods_and_checks": ["Plane-wave PAW DFT in VASP 6.6.1, as the difference of total energies with and without a core hole, corrected on a surface for the hole's periodic images. Each functional takes the same structure, which r²SCAN+rVV10 in our DFT code relaxed, mostly from a learned potential's proposal. Each element's binding energies are tied to one measured line, so the functionals' agreement on their size shows little, and it's their changes between members that test them. The runs have a frozen core, and on our test molecules r²SCAN's 2p shifts of Al, Si, P and S were on average 6 to 7% larger than all-electron PySCF's, by up to 0.6 eV, and some metals' were off by as large a share or more. A small shift whose initial- and final-state parts nearly cancel can be off by a larger one. A member with unlike atoms of an element gives the sort that its note names. Unless the quantity names an element, that atom can be of another element from one member to the next, as the one that binds comes first. Outside metals each face has its own zero, its vacuum level, so a change of binding energy between faces includes that of their potentials, and spectra wouldn't show it as it stands. Members can differ in their site and coverage, and their own records have the known errors."], "members": [{"member": "Mo(110), with half a layer of O in threefold hollows (2×1)", "note": "4f7/2 of Hf in Hf(NEtMe)4, bonded to 4 N, and to 2 O of the surface; counted from free Hf(NEtMe)4's Hf bonded to 4 N; its sort is unchecked against measurements", "r²SCAN": 0.62, "RPBE": 0.48, "PBEsol": 0.64}, {"member": "Ru(0001), with a quarter layer of O in hcp hollows (2×2)", "note": "4f7/2 of Hf in Hf(NEtMe)4, bonded to 4 N, and to O of the surface; counted from free Hf(NEtMe)4's Hf bonded to 4 N; its own record has a doubt; its sort is unchecked against measurements", "r²SCAN": 0.75, "RPBE": 0.62, "PBEsol": 0.8}], "agreement": {"margin": 0.1, "all methods": {"on_each_member's_sign": {"agree": 2, "disagree": 0}, "on_each_pair's_order": {"agree": 1, "disagree": 0}}, "RPBE against r²SCAN": {"on_each_member's_sign": {"agree": 2, "disagree": 0}, "on_each_pair's_order": {"agree": 1, "disagree": 0}, "mean_difference": -0.135, "mean_absolute_difference_as_percent_of_the_mean_size": 19.7, "mean_absolute_difference_in_changes_between_members_as_percent_of_their_mean_size": 7.7}, "PBEsol against r²SCAN": {"on_each_member's_sign": {"agree": 2, "disagree": 0}, "on_each_pair's_order": {"agree": 1, "disagree": 0}, "mean_difference": 0.035, "mean_absolute_difference_as_percent_of_the_mean_size": 5.1, "mean_absolute_difference_in_changes_between_members_as_percent_of_their_mean_size": 23.1}}}, {"quantity": "N 1s binding energy from the Fermi level, in eV", "methods_and_checks": ["Plane-wave PAW DFT in VASP 6.6.1, as the difference of total energies with and without a core hole, corrected on a surface for the hole's periodic images. Each functional takes the same structure, which r²SCAN+rVV10 in our DFT code relaxed, mostly from a learned potential's proposal. Each element's binding energies are tied to one measured line, so the functionals' agreement on their size shows little, and it's their changes between members that test them. The runs have a frozen core, and on our test molecules r²SCAN's 2p shifts of Al, Si, P and S were on average 6 to 7% larger than all-electron PySCF's, by up to 0.6 eV, and some metals' were off by as large a share or more. A small shift whose initial- and final-state parts nearly cancel can be off by a larger one. A member with unlike atoms of an element gives the sort that its note names. Unless the quantity names an element, that atom can be of another element from one member to the next, as the one that binds comes first. Outside metals each face has its own zero, its vacuum level, so a change of binding energy between faces includes that of their potentials, and spectra wouldn't show it as it stands. Members can differ in their site and coverage, and their own records have the known errors."], "members": [{"member": "Mo(110), with half a layer of O in threefold hollows (2×1)", "note": "1s of N in Hf(NEtMe)4, bonded to 2 C and Hf, and to Mo of the surface; its sort is unchecked against measurements", "r²SCAN": 397.64, "RPBE": 397.7, "PBEsol": 397.86}, {"member": "Ru(0001), with a quarter layer of O in hcp hollows (2×2)", "note": "1s of N in Hf(NEtMe)4, bonded to 2 C and Hf, and to Ru of the surface; its own record has a doubt; its sort is unchecked against measurements", "r²SCAN": 397.92, "RPBE": 397.98, "PBEsol": 398.12}], "agreement": {"margin": 0.1, "all methods": {"on_each_member's_sign": {"agree": 2, "disagree": 0}, "on_each_pair's_order": {"agree": 1, "disagree": 0}}, "RPBE against r²SCAN": {"on_each_member's_sign": {"agree": 2, "disagree": 0}, "on_each_pair's_order": {"agree": 1, "disagree": 0}, "mean_difference": 0.06, "mean_absolute_difference_as_percent_of_the_mean_size": 0.0, "mean_absolute_difference_in_changes_between_members_as_percent_of_their_mean_size": 0.0}, "PBEsol against r²SCAN": {"on_each_member's_sign": {"agree": 2, "disagree": 0}, "on_each_pair's_order": {"agree": 1, "disagree": 0}, "mean_difference": 0.21, "mean_absolute_difference_as_percent_of_the_mean_size": 0.1, "mean_absolute_difference_in_changes_between_members_as_percent_of_their_mean_size": 7.1}}}, {"quantity": "shift from free Hf(NEtMe)4's N bonded to 2 C and Hf, in eV", "methods_and_checks": ["Plane-wave PAW DFT in VASP 6.6.1, as the difference of total energies with and without a core hole, corrected on a surface for the hole's periodic images. Each functional takes the same structure, which r²SCAN+rVV10 in our DFT code relaxed, mostly from a learned potential's proposal. Each element's binding energies are tied to one measured line, so the functionals' agreement on their size shows little, and it's their changes between members that test them. The runs have a frozen core, and on our test molecules r²SCAN's 2p shifts of Al, Si, P and S were on average 6 to 7% larger than all-electron PySCF's, by up to 0.6 eV, and some metals' were off by as large a share or more. A small shift whose initial- and final-state parts nearly cancel can be off by a larger one. A member with unlike atoms of an element gives the sort that its note names. Unless the quantity names an element, that atom can be of another element from one member to the next, as the one that binds comes first. Outside metals each face has its own zero, its vacuum level, so a change of binding energy between faces includes that of their potentials, and spectra wouldn't show it as it stands. Members can differ in their site and coverage, and their own records have the known errors."], "members": [{"member": "Mo(110), with half a layer of O in threefold hollows (2×1)", "note": "1s of N in Hf(NEtMe)4, bonded to 2 C and Hf, and to Mo of the surface; counted from free Hf(NEtMe)4's N bonded to 2 C and Hf; its sort is unchecked against measurements", "r²SCAN": -0.01, "RPBE": -0.08, "PBEsol": 0.08}, {"member": "Ru(0001), with a quarter layer of O in hcp hollows (2×2)", "note": "1s of N in Hf(NEtMe)4, bonded to 2 C and Hf, and to Ru of the surface; counted from free Hf(NEtMe)4's N bonded to 2 C and Hf; its own record has a doubt; its sort is unchecked against measurements", "r²SCAN": 0.38, "RPBE": 0.31, "PBEsol": 0.49}], "agreement": {"margin": 0.1, "all methods": {"on_each_member's_sign": {"agree": 1, "disagree": 0, "too_close_to_tell": 1}, "on_each_pair's_order": {"agree": 1, "disagree": 0}}, "RPBE against r²SCAN": {"on_each_member's_sign": {"agree": 1, "disagree": 0, "too_close_to_tell": 1}, "on_each_pair's_order": {"agree": 1, "disagree": 0}, "mean_difference": -0.07, "mean_absolute_difference_as_percent_of_the_mean_size": 35.9, "mean_absolute_difference_in_changes_between_members_as_percent_of_their_mean_size": 0.0}, "PBEsol against r²SCAN": {"on_each_member's_sign": {"agree": 1, "disagree": 0, "too_close_to_tell": 1}, "on_each_pair's_order": {"agree": 1, "disagree": 0}, "mean_difference": 0.1, "mean_absolute_difference_as_percent_of_the_mean_size": 51.3, "mean_absolute_difference_in_changes_between_members_as_percent_of_their_mean_size": 5.1}}}, {"quantity": "C 1s binding energy from the Fermi level, in eV", "methods_and_checks": ["Plane-wave PAW DFT in VASP 6.6.1, as the difference of total energies with and without a core hole, corrected on a surface for the hole's periodic images. Each functional takes the same structure, which r²SCAN+rVV10 in our DFT code relaxed, mostly from a learned potential's proposal. Each element's binding energies are tied to one measured line, so the functionals' agreement on their size shows little, and it's their changes between members that test them. The runs have a frozen core, and on our test molecules r²SCAN's 2p shifts of Al, Si, P and S were on average 6 to 7% larger than all-electron PySCF's, by up to 0.6 eV, and some metals' were off by as large a share or more. A small shift whose initial- and final-state parts nearly cancel can be off by a larger one. A member with unlike atoms of an element gives the sort that its note names. Unless the quantity names an element, that atom can be of another element from one member to the next, as the one that binds comes first. Outside metals each face has its own zero, its vacuum level, so a change of binding energy between faces includes that of their potentials, and spectra wouldn't show it as it stands. Members can differ in their site and coverage, and their own records have the known errors."], "members": [{"member": "Mo(110), with half a layer of O in threefold hollows (2×1)", "note": "1s of C in Hf(NEtMe)4, bonded to 3 H and N; its sort is unchecked against measurements", "r²SCAN": 284.96, "RPBE": 284.97, "PBEsol": 284.92}, {"member": "Ru(0001), with a quarter layer of O in hcp hollows (2×2)", "note": "1s of C in Hf(NEtMe)4, bonded to 2 H, N and C; the mean of 3 at 286.10 and 1 at 285.42 in r²SCAN; its own record has a doubt; its sort is unchecked against measurements. With a hole in every cell the work function is under 2 eV, so the species probably draws too many electrons.", "r²SCAN": 285.93, "RPBE": 285.94, "PBEsol": 285.9}]}, {"quantity": "shift from free Hf(NEtMe)4's C bonded to 3 H and N, in eV", "methods_and_checks": ["Plane-wave PAW DFT in VASP 6.6.1, as the difference of total energies with and without a core hole, corrected on a surface for the hole's periodic images. Each functional takes the same structure, which r²SCAN+rVV10 in our DFT code relaxed, mostly from a learned potential's proposal. Each element's binding energies are tied to one measured line, so the functionals' agreement on their size shows little, and it's their changes between members that test them. The runs have a frozen core, and on our test molecules r²SCAN's 2p shifts of Al, Si, P and S were on average 6 to 7% larger than all-electron PySCF's, by up to 0.6 eV, and some metals' were off by as large a share or more. A small shift whose initial- and final-state parts nearly cancel can be off by a larger one. A member with unlike atoms of an element gives the sort that its note names. Unless the quantity names an element, that atom can be of another element from one member to the next, as the one that binds comes first. Outside metals each face has its own zero, its vacuum level, so a change of binding energy between faces includes that of their potentials, and spectra wouldn't show it as it stands. Members can differ in their site and coverage, and their own records have the known errors."], "members": [{"member": "Mo(110), with half a layer of O in threefold hollows (2×1)", "note": "1s of C in Hf(NEtMe)4, bonded to 3 H and N; counted from free Hf(NEtMe)4's C bonded to 3 H and N (the mean of 4 such atoms, at 290.79 eV in r²SCAN, which lie from 290.73 to 290.92); its sort is unchecked against measurements", "r²SCAN": -0.73, "RPBE": -0.83, "PBEsol": -0.69}, {"member": "Ru(0001), with a quarter layer of O in hcp hollows (2×2)", "note": "1s of C in Hf(NEtMe)4, bonded to 3 H and N; the mean of 3 at -0.45 and 1 at 0.74 in r²SCAN; counted from free Hf(NEtMe)4's C bonded to 3 H and N (the mean of 4 such atoms, at 290.79 eV in r²SCAN, which lie from 290.73 to 290.92); its own record has a doubt; its sort is unchecked against measurements. With a hole in every cell the work function is under 2 eV, so the species probably draws too many electrons.", "r²SCAN": -0.15, "RPBE": -0.25, "PBEsol": -0.1}], "agreement": {"margin": 0.1, "all methods": {"on_each_member's_sign": {"agree": 1, "disagree": 0, "too_close_to_tell": 1}, "on_each_pair's_order": {"agree": 1, "disagree": 0}}, "RPBE against r²SCAN": {"on_each_member's_sign": {"agree": 2, "disagree": 0}, "on_each_pair's_order": {"agree": 1, "disagree": 0}, "mean_difference": -0.1, "mean_absolute_difference_as_percent_of_the_mean_size": 22.7, "mean_absolute_difference_in_changes_between_members_as_percent_of_their_mean_size": 0.0}, "PBEsol against r²SCAN": {"on_each_member's_sign": {"agree": 1, "disagree": 0, "too_close_to_tell": 1}, "on_each_pair's_order": {"agree": 1, "disagree": 0}, "mean_difference": 0.045, "mean_absolute_difference_as_percent_of_the_mean_size": 10.2, "mean_absolute_difference_in_changes_between_members_as_percent_of_their_mean_size": 1.7}}}, {"quantity": "shift from free Hf(NEtMe)4's C bonded to 2 H, N and C, in eV", "methods_and_checks": ["Plane-wave PAW DFT in VASP 6.6.1, as the difference of total energies with and without a core hole, corrected on a surface for the hole's periodic images. Each functional takes the same structure, which r²SCAN+rVV10 in our DFT code relaxed, mostly from a learned potential's proposal. Each element's binding energies are tied to one measured line, so the functionals' agreement on their size shows little, and it's their changes between members that test them. The runs have a frozen core, and on our test molecules r²SCAN's 2p shifts of Al, Si, P and S were on average 6 to 7% larger than all-electron PySCF's, by up to 0.6 eV, and some metals' were off by as large a share or more. A small shift whose initial- and final-state parts nearly cancel can be off by a larger one. A member with unlike atoms of an element gives the sort that its note names. Unless the quantity names an element, that atom can be of another element from one member to the next, as the one that binds comes first. Outside metals each face has its own zero, its vacuum level, so a change of binding energy between faces includes that of their potentials, and spectra wouldn't show it as it stands. Members can differ in their site and coverage, and their own records have the known errors."], "members": [{"member": "Mo(110), with half a layer of O in threefold hollows (2×1)", "note": "1s of C in Hf(NEtMe)4, bonded to 2 H, N and C; counted from free Hf(NEtMe)4's C bonded to 2 H, N and C; its sort is unchecked against measurements", "r²SCAN": -0.88, "RPBE": -0.97, "PBEsol": -0.83}, {"member": "Ru(0001), with a quarter layer of O in hcp hollows (2×2)", "note": "1s of C in Hf(NEtMe)4, bonded to 2 H, N and C; the mean of 3 at 0.48 and 1 at -0.16 in r²SCAN; counted from free Hf(NEtMe)4's C bonded to 2 H, N and C; its own record has a doubt; its sort is unchecked against measurements. With a hole in every cell the work function is under 2 eV, so the species probably draws too many electrons.", "r²SCAN": 0.32, "RPBE": 0.23, "PBEsol": 0.37}], "agreement": {"margin": 0.1, "all methods": {"on_each_member's_sign": {"agree": 2, "disagree": 0}, "on_each_pair's_order": {"agree": 1, "disagree": 0}}, "RPBE against r²SCAN": {"on_each_member's_sign": {"agree": 2, "disagree": 0}, "on_each_pair's_order": {"agree": 1, "disagree": 0}, "mean_difference": -0.09, "mean_absolute_difference_as_percent_of_the_mean_size": 15.0, "mean_absolute_difference_in_changes_between_members_as_percent_of_their_mean_size": 0.0}, "PBEsol against r²SCAN": {"on_each_member's_sign": {"agree": 2, "disagree": 0}, "on_each_pair's_order": {"agree": 1, "disagree": 0}, "mean_difference": 0.05, "mean_absolute_difference_as_percent_of_the_mean_size": 8.3, "mean_absolute_difference_in_changes_between_members_as_percent_of_their_mean_size": 0.0}}}, {"quantity": "shift from free Hf(NEtMe)4's C bonded to 3 H and C, in eV", "methods_and_checks": ["Plane-wave PAW DFT in VASP 6.6.1, as the difference of total energies with and without a core hole, corrected on a surface for the hole's periodic images. Each functional takes the same structure, which r²SCAN+rVV10 in our DFT code relaxed, mostly from a learned potential's proposal. Each element's binding energies are tied to one measured line, so the functionals' agreement on their size shows little, and it's their changes between members that test them. The runs have a frozen core, and on our test molecules r²SCAN's 2p shifts of Al, Si, P and S were on average 6 to 7% larger than all-electron PySCF's, by up to 0.6 eV, and some metals' were off by as large a share or more. A small shift whose initial- and final-state parts nearly cancel can be off by a larger one. A member with unlike atoms of an element gives the sort that its note names. Unless the quantity names an element, that atom can be of another element from one member to the next, as the one that binds comes first. Outside metals each face has its own zero, its vacuum level, so a change of binding energy between faces includes that of their potentials, and spectra wouldn't show it as it stands. Members can differ in their site and coverage, and their own records have the known errors."], "members": [{"member": "Mo(110), with half a layer of O in threefold hollows (2×1)", "note": "1s of C in Hf(NEtMe)4, bonded to 3 H and C; the mean of 3 at -0.43 and 1 at -0.82 in r²SCAN; counted from free Hf(NEtMe)4's C bonded to 3 H and C; its sort is unchecked against measurements", "r²SCAN": -0.52, "RPBE": -0.62, "PBEsol": -0.47}, {"member": "Ru(0001), with a quarter layer of O in hcp hollows (2×2)", "note": "1s of C in Hf(NEtMe)4, bonded to 3 H and C; the mean of 3 at 0.79 and 1 at -0.32 in r²SCAN; counted from free Hf(NEtMe)4's C bonded to 3 H and C; its own record has a doubt; its sort is unchecked against measurements. With a hole in every cell the work function is under 2 eV, so the species probably draws too many electrons.", "r²SCAN": 0.51, "RPBE": 0.36, "PBEsol": 0.56}], "agreement": {"margin": 0.1, "all methods": {"on_each_member's_sign": {"agree": 2, "disagree": 0}, "on_each_pair's_order": {"agree": 1, "disagree": 0}}, "RPBE against r²SCAN": {"on_each_member's_sign": {"agree": 2, "disagree": 0}, "on_each_pair's_order": {"agree": 1, "disagree": 0}, "mean_difference": -0.125, "mean_absolute_difference_as_percent_of_the_mean_size": 24.3, "mean_absolute_difference_in_changes_between_members_as_percent_of_their_mean_size": 4.9}, "PBEsol against r²SCAN": {"on_each_member's_sign": {"agree": 2, "disagree": 0}, "on_each_pair's_order": {"agree": 1, "disagree": 0}, "mean_difference": 0.05, "mean_absolute_difference_as_percent_of_the_mean_size": 9.7, "mean_absolute_difference_in_changes_between_members_as_percent_of_their_mean_size": 0.0}}}, {"quantity": "shift from the substrate's own line, of a surface atom that the species has changed, in eV", "methods_and_checks": ["Plane-wave PAW DFT in VASP 6.6.1, as the difference of total energies with and without a core hole, corrected on a surface for the hole's periodic images. Each functional takes the same structure, which r²SCAN+rVV10 in our DFT code relaxed, mostly from a learned potential's proposal. Each element's binding energies are tied to one measured line, so the functionals' agreement on their size shows little, and it's their changes between members that test them. The runs have a frozen core, and on our test molecules r²SCAN's 2p shifts of Al, Si, P and S were on average 6 to 7% larger than all-electron PySCF's, by up to 0.6 eV, and some metals' were off by as large a share or more. A small shift whose initial- and final-state parts nearly cancel can be off by a larger one. A member with unlike atoms of an element gives the sort that its note names. Unless the quantity names an element, that atom can be of another element from one member to the next, as the one that binds comes first. Outside metals each face has its own zero, its vacuum level, so a change of binding energy between faces includes that of their potentials, and spectra wouldn't show it as it stands. Members can differ in their site and coverage, and their own records have the known errors."], "members": [{"member": "Mo(110), with half a layer of O in threefold hollows (2×1)", "note": "3d5/2 of surface Mo bonded to 2 O and 10 Mo, and to N of the species; its sort is unchecked against measurements", "r²SCAN": 0.43, "RPBE": 0.39, "PBEsol": 0.39}, {"member": "Ru(0001), with a quarter layer of O in hcp hollows (2×2)", "note": "3d5/2 of surface Ru bonded to O and 9 Ru, and to N of the species; its own record has a doubt; its sort is unchecked against measurements", "r²SCAN": 0.14, "RPBE": 0.12, "PBEsol": 0.14}], "agreement": {"margin": 0.1, "all methods": {"on_each_member's_sign": {"agree": 2, "disagree": 0}, "on_each_pair's_order": {"agree": 1, "disagree": 0}}, "RPBE against r²SCAN": {"on_each_member's_sign": {"agree": 2, "disagree": 0}, "on_each_pair's_order": {"agree": 1, "disagree": 0}, "mean_difference": -0.03, "mean_absolute_difference_as_percent_of_the_mean_size": 10.5, "mean_absolute_difference_in_changes_between_members_as_percent_of_their_mean_size": 6.9}, "PBEsol against r²SCAN": {"on_each_member's_sign": {"agree": 2, "disagree": 0}, "on_each_pair's_order": {"agree": 1, "disagree": 0}, "mean_difference": -0.02, "mean_absolute_difference_as_percent_of_the_mean_size": 7.0, "mean_absolute_difference_in_changes_between_members_as_percent_of_their_mean_size": 13.8}}}]}